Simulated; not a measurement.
{"formula": "SrIn2As2O7", "space_group": "R32", "property": "piezoelectric response", "method": {"name": "r²SCAN, from the Berry phases and stresses of strained cells, the Born charges and the vibrations at Γ, at 0 K", "program": "dft", "known_error": "In our tests of r²SCAN on three crystals like wurtzite, d₃₃ was 2 to 20% from the measured one, and a soft crystal's coefficients, or those whose electrons' and atoms' parts largely cancel, can be much further off."}, "notes": ["The remaining notes are on the crystal's structure and ground state.", "The gap in r²SCAN is typically 20 to 30% too narrow, by our tests."], "values": {"largest_longitudinal_e_C_per_m2": null, "largest_longitudinal_d_pC_per_N": null, "largest_shear_d_pC_per_N": null, "size_of_hydrostatic_d_pC_per_N": null, "largest_longitudinal_g_mV_m_per_N": null, "largest_thickness_coupling_k2_percent": null, "largest_shear_thickness_coupling_k2_percent": null, "largest_clamped_film_e31f_C_per_m2": null, "largest_harvesting_figure_GPa": null, "e_C_per_m2": null, "d_pC_per_N": null}, "structure": {"cell": {"a": 5.479, "c": 26.031}, "sites": [["Sr", "3a", 0, 0, 0], ["In", "6c", 0, 0, 0.4248], ["As", "6c", 0, 0, 0.2395], ["O", "3b", 0, 0, 0.5], ["O", "18f", 0.0412, 0.3936, 0.94]], "relaxed_in": "r²SCAN", "starting_structure": "a guess, made by putting other elements into a known structure and scaling its cell"}, "ground_state": {"method": "r²SCAN", "program": "dft", "energy_above_hull_meV_per_atom": 146, "magnetic_order": "none"}, "notes_on_the_results": {"notes": ["No reliable coefficients were found. A vibration at Γ is imaginary, at 59i cm⁻¹, so in r²SCAN the crystal would distort, unless zero-point motion or heat holds it. The response to a strain is given only at a minimum. That vibration's kinetic energy is 97% O. Moving the atoms along the vibration at 59i cm⁻¹ would lower the space group to C2, or further, depending on how its components are combined."]}, "run_times": {"this_property": ["r²SCAN DFPT Γ-point phonons, permittivity and Born charges with their ground state (12 atoms, 49 k-points, further k-points of its own for the field's response): 27 s on 16 vCPUs (AMD EPYC)."]}}